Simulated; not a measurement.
{"formula": "Ba3AlF9", "space_group": "Pnma", "property": "point defect", "of": {"defect": "Si on Al's site"}, "method": {"name": "r²SCAN supercell at one k-point, searched from several starting structures in PBEsol, relaxed in VASP, given its energies by single points in our DFT code, corrected for its size, and set against HSE06's band edges", "program": "VASP 6.6.1 for the supercells' structures, with our DFT code for their energies, our DFT code for the band edges and the permittivity, and pydefect 0.10.1 for the correction", "known_error": "Twenty donors' levels were 0.15 eV from measured ones on average, but the seven deeper than 0.1 eV were 0.4 off and the worst 1.4; formation energies were 0.5 eV off for Schottky and Frenkel pairs, nearly all in halides, and a like calculation of neutral oxygen vacancies was 0.8 eV off. All those tests but the oxygen vacancies' had VASP's energies for the supercells, and not our DFT code's. The cells weren't relaxed again in our DFT code, which would usually change the energies only slightly. A capture's relaxation and emission peak are more sensitive to that."}, "notes": ["Charges from +1 to −3 were calculated, in a supercell of 104 atoms whose images lie 11.1 Å apart. There, at one mean-value k-point, away from Γ, VASP relaxed 21 defect structures with PBEsol, and then, with r²SCAN, the best at each charge that the defect held. A relaxation stops, often at its first step in the second functional, once it is predicted to gain under 4 meV more in the first or 8 meV in the second, and that gain is counted. One that runs out of steps may have up to 50 meV left. The size correction (after Kumagai and Oba) uses a static permittivity of 8 to 55 by axis.", "The remaining notes are on the crystal's structure and ground state.", "The gap of a halide in r²SCAN is typically 25 to 35% too narrow, by our tests."], "caution": "Some of these results are doubtful; see the notes after them.", "values": {"host_band_gap_eV": 8.95, "stable_charges": [1, -1, -3], "transition_levels": [{"charges": "+1/-1", "above_valence_band_eV": 7.06, "below_conduction_band_eV": 1.89}, {"charges": "-1/-3", "above_valence_band_eV": 7.24, "below_conduction_band_eV": 1.71}], "formation_energy_with_fermi_level_at_valence_band_top_eV": {"+1": -5.22, "-1": 8.89, "-2": 16.53, "-3": 23.37}, "formation_energy_with_fermi_level_in_mid_gap_eV": -0.75, "growth_for_these_energies": {"favours_the_defect": "most", "chemical_potentials_from_elements_at_0_K_eV": {"Si": 0.0, "Al": -2.46}, "in_equilibrium_with": ["the phases into which the crystal would decompose, in its place", "elemental Si", "solid BaF₂ from the Materials Project", "solid Ba₃Al₂F₁₂ from the Materials Project", "solid BaSiF₆ from the Materials Project"]}, "capture_of_a_carrier": {"charge_before": -3, "captures": "hole", "zero_phonon_line_eV": 6.84, "relaxation_energy_eV": 1.51, "mean_phonon_energy_meV": 38, "huang_rhys_factor": 40.0, "classical_barrier_to_nonradiative_capture_eV": 4.68, "emission_peak_if_radiative_eV": 5.32, "emission_width_at_300_K_eV": 0.71}}, "structure": {"cell": {"a": 10.072, "b": 5.543, "c": 14.835}, "sites": [["Ba", "4c", 0.053, 0.25, 0.1015], ["Ba", "4c", 0.1699, 0.25, 0.5429], ["Ba", "4c", 0.2653, 0.25, 0.8202], ["Al", "4c", 0.4788, 0.25, 0.1682], ["F", "4c", 0.1381, 0.25, 0.275], ["F", "4c", 0.3281, 0.25, 0.1011], ["F", "4c", 0.3601, 0.25, 0.6523], ["F", "8d", 0.0458, 0.0179, 0.4071], ["F", "8d", 0.0812, 0.5192, 0.7413], ["F", "8d", 0.1491, 0.0032, 0.9567]], "relaxed_in": "r²SCAN", "starting_structure": "a measured one from the Crystallography Open Database"}, "ground_state": {"method": "r²SCAN", "program": "our DFT code", "energy_above_hull_meV_per_atom": 8, "magnetic_order": "none"}, "notes_on_the_results": {"notes": ["Aligned by the mean electrostatic potential, HSE06's valence-band top lies 1.06 eV below r²SCAN's, and its conduction-band bottom 0.29 eV above r²SCAN's, whose gap is 7.61 eV with the supercell's settings. Unless it is said below, a deep level stays put while those edges move, so its depth changes by that edge's shift.", "The formation energies and levels are from single points in our DFT code with r²SCAN, at the same k-point, on the structures that VASP relaxed: the perfect cell's and the defect's at charges of +1, 0, −1, −2 and −3. The elements' energies are our DFT code's too, as the chemical potentials are. The structures, the spins, the orbitals that decide which states count and the relaxation that follows a capture are VASP's. So are r²SCAN's own gap and band edges above, and the energy by which the perfect crystal traps a carrier, which therefore compares only roughly with the energies here.", "The level (+1/−1) takes more than one electron at once (negative U), and there the charge 0 lies 1.09 eV higher. The level (−1/−3) takes more than one electron at once (negative U), and there the charge −2 lies 0.40 eV higher.", "At a charge of +1, it has 6 F at 1.67 to 1.71 Å, where Al had 6 F at 1.78 to 1.83 Å. At a charge of −1, it has 3 F at 1.72 to 1.79 Å, where Al had 6 F at 1.78 to 1.83 Å (of which 3 F are now 2.22 to 3.00 Å away), and lies 0.5 Å off the site, and one F atom has moved 1.3 Å away from the defect's site. At a charge of −3, it has 2 F at 1.76 to 1.83 Å, where Al had 6 F at 1.78 to 1.83 Å (of which 4 F are now 2.65 to 3.93 Å away), and lies 0.8 Å off the site, and one F atom has moved 3.2 Å away from the defect's site.", "These energies put the crystal 8 meV per atom above its competing phases of other formulas, which is within the functional's error, so it is taken as level with them, which narrows the chemical potentials' range or fixes them.", "At a charge of −3 the defect can capture a hole from the valence-band top, which frees 6.84 eV. The atoms then move, by 6.5 amu^½ Å in mass-weighted distance, and give 1.51 eV to phonons, so the emission peaks at 5.32 eV. Of that relaxation, 0.55 eV is the correction for the cell's size, mostly for the ions' polarisation beyond it. The motion and its forces are only those within the cell. By the forces that set off that motion, the phonons' mean energy is 38 meV, and so the Huang–Rhys factor is 40. That makes the band 0.56 eV wide at half its height in the cold, and 0.71 eV at 300 K. The two states' parabolas cross 4.7 eV up, which is the classical barrier to capture without light. Any error in HSE06's gap passes into these energies. This capture is at the level (−2/−3), 6.84 eV above the valence-band top and 2.11 eV below the conduction-band bottom. That isn't among the levels above, since the state at a charge of −2 misses being stable by 0.40 eV where it comes nearest. In that state, with one unpaired electron and 57% of the atoms' spin on one Si, it has 2 F at 1.72 to 1.80 Å, where Al had 6 F at 1.78 to 1.83 Å (of which 4 F are now 2.17 to 3.99 Å away), and lies 0.7 Å off the site, and one F atom has moved 3.2 Å away from the defect's site. Stiff modes rule the phonons' mean energy, so the Huang–Rhys factor is a lower bound. The hole is taken from its band's edge, though by this method it first traps itself in this crystal, by 1.40 eV, which would lower the zero-phonon line by as much. In our tests in GaN, this method's emission peaks were 0.15 to 0.9 eV too low.", "With the Fermi level at the valence-band top, the formation energy is 2.92 eV at a charge of 0. By these runs that charge is never stable.", "F₂ is taken as no richer than at 1000 K and 1 bar, and all else is at 0 K. With the Fermi level less than 5.22 eV above the valence-band top, or less than 1.16 eV below the conduction-band bottom, its energy is below zero, so it would form until it had pushed the Fermi level back.", "Only the nearest neighbours are listed, so longer bonds may be left out. HSE06 often makes so wide a gap too narrow, by a few tenths of an eV or, in the widest, by over 2 eV, so levels may lie further from one edge or both than is given, and one just inside the true gap may be missed. The edges' error also passes into the formation energies of charged states, and of those with a shallow or localised carrier."]}, "run_times": {"this_property": ["Our DFT code, r²SCAN single point (52 atoms, 12 k-points): 26 s on 4 vCPUs (AMD EPYC).", "Our DFT code, HSE06 single point (52 atoms, 8 k-points): 2.5 min on 32 vCPUs (AMD EPYC).", "Our DFT code, r²SCAN single point with band energies (52 atoms, 30 k-points, bands at 4 k-points): 21 s on 16 vCPUs (AMD EPYC).", "Our DFT code, r²SCAN DFPT Γ-point phonons, permittivity and Born charges with their ground state (52 atoms, 12 k-points, further k-points of its own for the field's response): 3.6 min on 16 vCPUs (AMD EPYC).", "pydefect, finite-size charge corrections, 25 runs: 2 to 5 s each on 4 vCPUs, summing to 70 s.", "Our DFT code, r²SCAN single point, 6 runs (104 atoms, 1 k-point): from 45 s to 1.9 min (spin-polarised, charged cell) on 4 vCPUs (Intel Xeon), summing to 6.8 min.", "Its runs, timed or not, include those on the perfect crystal, and any on an element, but not those behind its hull of competing phases."]}}